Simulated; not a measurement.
{"material": "amorphous SiO₂/largely crystalline HfO₂ with an oxide layer of Mg, at 10.9×10¹⁴ cations/cm²", "family": "thinner and thicker dipole layers between amorphous silica and largely crystalline hafnia", "design": {"dopant": "Mg", "codopant": null, "share": 50, "cations": 12}, "added_cations_1e14_per_cm2": {"Mg": 10.88}, "method": "Learned potentials made this structure. NEP89 quenched the two films, and PET-MAD relaxed them, and then, with every mass set to 25 u, melted the middle of the stack at 5000 K, held it at 3200 K for 4.5 ps, cooled it to 1400 K in 9 ps and then to 100 K, and relaxed it. r²SCAN at 500 eV (PAW, Γ point, dipole correction) then relaxed it for up to 12 steps, towards 0.12 eV/Å. Atoms tagged 0 stayed where the potentials put them, and those tagged 2 moved as one body. The undoped stacks' and crystalline oxides' values were calculated beforehand in the DFT code, with the same PAW files. A threshold shift is the vacuum step of a blank, which is the same stack with a layer of HfO₂, less this stack's. The blank's layer has as many cations as this one. What HSE06 adds to the blank is taken from a blank with eight. No cell was tested for whether bonds still join the silica to the hafnia.", "check_against_measurements": "At this dose the method failed its check. With La, Al and Y, mean shifts from the blank were 0.37 V off, where predicting no shift gives 0.29, though the three came out in the measured order. From the stack with no layer, which wasn't the check's zero, they were 0.20 V off. The measured values were interpolated or scaled from other doses, and the other elements and quantities are unchecked at this one. Measured with Mg alone, in other stacks: −0.2 V (Ritzenthaler et al., ICICDT 2015) and −0.5 V (Sato et al., VLSI Symposium 2008), both at unknown doses.", "limits": "There is no silicon channel, gate metal or fixed charge, and the layer was put at the interface by hand. The potentials have no explicit long-range electrostatics. PET-MAD's energies favour large dipoles more than r²SCAN's do, so it probably exaggerates differences between layers. The slab's free faces can set its gap. The melt's height is fixed by an assumed volume for each oxide, which the added thickness mostly repeats.", "note": "This is one small glass. Its step scatters from glass to glass by 0.6 to 1.2 V, depending on the layer, so only the mean of many is a prediction. A state's shares are as the DFT code divides it among the atoms, and another division would give other shares.", "zero_of_the_shifts": "The blank only adds HfO₂ to HfO₂, which should shift nothing, yet its vacuum step lies 0.41 ± 0.05 V from that of the stack with no layer, for an unknown cause. So the zero of these shifts is unsure by about that much, and those from the blank were mostly more negative than the measured ones.", "threshold_shift_of_all_cells_V": {"mean": -0.498, "standard_error": 0.091, "cells": 128, "mean_from_the_stack_with_no_layer": -0.088}, "r2SCAN": {"vacuum_step_hafnia_less_silica_eV": -1.347, "slab_gap_eV": 4.087, "highest_filled_state_shares": {"Si": 0.05, "O": 0.93, "Hf": 0.0, "Mg": 0.02}, "lowest_empty_state_shares": {"Si": 0.0, "O": 0.39, "Hf": 0.61, "Mg": 0.0}, "threshold_shift_V": -0.496, "largest_force_left_eV_per_angstrom": 0.11, "dopants": {"Mg": {"effective_coordination_number": 4.17, "oxygen_bond_angstrom": 2.016, "share_of_its_oxygens_on_Si": 0.74, "share_of_its_oxygens_on_Hf": 0.34}}, "Si_O_Si_bridges": 37, "oxygens_on_one_Si": 22, "O_O_bonds": 0}, "structure_from_the_learned_potentials": {"cell_angstrom": [10.5, 10.5, 29.0], "elements": "Si O O O O Si O Si O O O O O O O O Si O O O O Si Si O Si Si Si Si O O O O O O O O O Si O O O Si Si O O O Si O Si Si Si Si O O Si O O O O O O O Si Si O O Si Si O Si O O Hf O O O Hf O O Hf O Hf Hf Hf O O O Hf Hf Hf O O O O O O O O O O O Hf O Hf Hf O O O Hf Hf O Hf O Hf O O O O O Hf Hf O O O O O Hf O O O O Hf Hf O Hf O O O O O O O Hf Hf O O Mg Mg Mg Mg Mg O O Mg Mg O O Mg Mg O Mg O O O O Mg Mg O", "tags": "111110011001101000000000011101110111111111001001100110110110101100000001212111111121211212121212122122221121111111212222212221112212211122221222111111111111111111111111", "positions_angstrom": [[0.116, 9.242, 10.709], [5.705, 6.296, 14.922], [0.01, 9.538, 12.294], [0.683, 7.798, 10.302], [4.177, 0.083, 10.501], [8.188, 0.898, 6.9], [1.486, 5.811, 5.251], [3.476, 9.437, 14.605], [9.301, 4.089, 12.049], [5.612, 6.841, 7.247], [10.018, 4.666, 8.51], [6.448, 4.194, 11.608], [0.634, 5.479, 16.074], [2.063, 1.444, 7.871], [8.976, 9.376, 10.359], [3.98, 1.221, 5.922], [5.26, 0.381, 6.493], [0.76, 6.857, 7.566], [5.217, 0.581, 8.093], [10.128, 4.132, 6.004], [8.543, 2.496, 7.226], [6.962, 6.324, 8.046], [1.515, 7.2, 6.16], [6.756, 0.891, 6.088], [4.861, 9.972, 9.202], [1.234, 6.563, 11.194], [5.842, 3.541, 12.946], [9.597, 2.824, 13.149], [9.312, 0.175, 5.925], [2.847, 1.842, 13.117], [8.024, 6.23, 11.118], [2.352, 6.86, 12.276], [3.102, 7.544, 6.374], [10.453, 6.352, 12.241], [6.694, 4.054, 14.321], [3.75, 7.855, 14.727], [6.328, 9.393, 9.818], [0.853, 4.011, 15.457], [1.224, 10.274, 10.139], [10.456, 1.794, 9.256], [6.362, 5.577, 9.351], [7.14, 5.612, 14.771], [1.259, 4.335, 5.964], [4.125, 8.691, 8.508], [1.386, 5.414, 10.001], [7.865, 5.227, 7.18], [2.407, 1.551, 6.24], [5.396, 6.586, 11.763], [8.974, 5.693, 12.279], [0.943, 5.465, 8.387], [9.067, 4.085, 7.259], [7.779, 9.17, 9.193], [8.37, 1.809, 13.215], [0.387, 9.993, 7.79], [9.343, 9.621, 15.022], [10.033, 3.48, 14.572], [1.448, 0.438, 5.544], [5.766, 1.956, 12.951], [4.009, 2.611, 15.423], [7.754, 7.709, 8.479], [0.218, 2.094, 12.235], [8.077, 10.421, 8.245], [6.438, 5.728, 10.972], [3.272, 3.072, 14.049], [0.643, 8.482, 5.607], [5.111, 9.277, 6.168], [0.287, 9.986, 6.167], [4.492, 8.036, 7.052], [2.027, 2.975, 5.507], [0.948, 0.635, 8.791], [1.867, 4.512, 7.467], [2.057, 4.105, 14.361], [8.478, 9.604, 22.211], [8.702, 6.105, 20.074], [4.597, 9.597, 23.697], [9.16, 9.612, 19.874], [9.962, 1.026, 19.555], [9.273, 1.665, 17.798], [8.765, 4.281, 18.198], [2.182, 6.117, 18.486], [6.021, 5.946, 19.825], [4.943, 7.679, 19.569], [0.643, 0.843, 23.308], [2.605, 9.6, 18.083], [7.362, 0.855, 21.928], [8.896, 7.475, 17.915], [8.045, 9.839, 14.052], [5.894, 0.85, 23.321], [7.502, 5.893, 18.312], [3.235, 6.088, 22.217], [3.5, 9.556, 19.948], [1.788, 9.59, 23.735], [6.012, 2.614, 19.656], [4.597, 6.092, 23.699], [3.438, 6.106, 20.054], [1.789, 6.088, 23.736], [1.235, 2.735, 16.44], [7.042, 6.104, 23.749], [1.792, 2.589, 23.735], [1.169, 8.118, 18.388], [4.647, 4.348, 21.733], [0.645, 7.841, 23.312], [4.643, 0.845, 21.736], [0.644, 4.34, 23.311], [2.233, 2.651, 18.396], [5.854, 9.617, 16.568], [4.6, 2.6, 23.69], [6.961, 0.668, 18.605], [7.461, 2.563, 18.065], [10.006, 7.742, 19.578], [0.729, 6.141, 19.915], [5.168, 0.715, 19.667], [3.53, 4.374, 18.015], [10.122, 4.302, 19.667], [9.89, 0.855, 21.724], [3.463, 2.672, 20.077], [9.894, 7.849, 21.728], [4.647, 7.84, 21.739], [9.847, 9.604, 23.682], [5.894, 4.35, 23.323], [8.48, 6.104, 22.217], [3.664, 7.666, 17.896], [7.365, 7.852, 21.931], [7.043, 2.601, 23.743], [7.04, 9.601, 23.74], [6.269, 7.486, 17.864], [4.855, 4.257, 19.554], [6.56, 2.007, 16.276], [2.116, 0.84, 21.92], [9.848, 6.098, 23.69], [8.717, 2.578, 20.122], [8.478, 2.604, 22.212], [3.233, 9.591, 22.218], [3.894, 0.97, 18.089], [7.307, 9.342, 17.81], [1.161, 0.555, 18.24], [9.892, 4.352, 21.727], [2.121, 7.839, 21.927], [7.365, 4.357, 21.933], [2.117, 4.34, 21.922], [0.791, 2.529, 19.859], [9.85, 2.6, 23.684], [5.896, 7.848, 23.326], [3.233, 2.592, 22.213], [10.444, 0.327, 14.765], [8.855, 9.81, 16.564], [9.673, 6.739, 16.104], [4.306, 0.699, 12.34], [6.888, 1.027, 14.407], [4.724, 0.795, 16.198], [1.039, 8.103, 13.472], [8.289, 6.029, 13.691], [1.151, 4.383, 18.365], [4.187, 6.52, 13.259], [5.082, 7.74, 16.218], [10.114, 8.182, 14.862], [6.188, 4.329, 17.778], [8.767, 0.027, 12.392], [1.218, 0.658, 13.177], [3.004, 9.943, 16.125], [0.086, 1.13, 16.508], [4.322, 4.142, 13.256], [7.93, 5.778, 16.159], [4.732, 10.404, 14.221], [6.068, 9.31, 19.715], [5.478, 3.682, 16.049], [10.471, 3.131, 10.538], [2.31, 9.603, 13.52]]}, "structure_after_r2SCAN": {"cell_angstrom": [10.5, 10.5, 29.0], "elements": "Si O O O O Si O Si O O O O O O O O Si O O O O Si Si O Si Si Si Si O O O O O O O O O Si O O O Si Si O O O Si O Si Si Si Si O O Si O O O O O O O Si Si O O Si Si O Si O O Hf O O O Hf O O Hf O Hf Hf Hf O O O Hf Hf Hf O O O O O O O O O O O Hf O Hf Hf O O O Hf Hf O Hf O Hf O O O O O Hf Hf O O O O O Hf O O O O Hf Hf O Hf O O O O O O O Hf Hf O O Mg Mg Mg Mg Mg O O Mg Mg O O Mg Mg O Mg O O O O Mg Mg O", "tags": "111110011001101000000000011101110111111111001001100110110110101100000001212111111121211212121212122122221121111111212222212221112212211122221222111111111111111111111111", "positions_angstrom": [[0.175, 9.137, 10.619], [5.742, 5.986, 14.807], [0.1, 9.365, 12.209], [0.755, 7.694, 10.22], [4.111, 0.053, 10.455], [8.188, 0.898, 6.9], [1.486, 5.811, 5.251], [3.585, 9.191, 14.43], [9.349, 3.935, 12.016], [5.612, 6.841, 7.247], [10.018, 4.666, 8.51], [6.51, 4.013, 11.478], [0.817, 5.192, 16.122], [2.063, 1.444, 7.871], [9.029, 9.312, 10.304], [3.98, 1.221, 5.922], [5.26, 0.381, 6.493], [0.76, 6.857, 7.566], [5.217, 0.581, 8.093], [10.128, 4.132, 6.004], [8.543, 2.496, 7.226], [6.962, 6.324, 8.046], [1.515, 7.2, 6.16], [6.756, 0.891, 6.088], [4.861, 9.972, 9.202], [1.276, 6.455, 11.135], [5.911, 3.303, 12.791], [9.633, 2.662, 13.112], [9.312, 0.175, 5.925], [2.868, 1.666, 12.979], [8.097, 6.038, 10.982], [2.408, 6.709, 12.202], [3.102, 7.544, 6.374], [10.486, 6.219, 12.145], [6.772, 3.782, 14.164], [3.809, 7.606, 14.546], [6.335, 9.411, 9.824], [0.968, 3.74, 15.391], [1.252, 10.225, 10.102], [10.441, 1.768, 9.254], [6.337, 5.51, 9.289], [7.186, 5.335, 14.635], [1.259, 4.335, 5.964], [4.125, 8.691, 8.508], [1.431, 5.307, 9.965], [7.865, 5.227, 7.18], [2.407, 1.551, 6.24], [5.499, 6.424, 11.733], [9.02, 5.544, 12.18], [0.943, 5.465, 8.387], [9.067, 4.085, 7.259], [7.78, 9.168, 9.185], [8.422, 1.637, 13.199], [0.387, 9.993, 7.79], [9.383, 9.29, 14.839], [10.106, 3.348, 14.512], [1.448, 0.438, 5.544], [5.836, 1.72, 12.764], [4.087, 2.312, 15.248], [7.754, 7.709, 8.479], [0.245, 1.928, 12.194], [8.077, 10.421, 8.245], [6.498, 5.566, 10.898], [3.34, 2.858, 13.924], [0.643, 8.482, 5.607], [5.111, 9.277, 6.168], [0.287, 9.986, 6.167], [4.492, 8.036, 7.052], [2.027, 2.975, 5.507], [0.948, 0.635, 8.791], [1.867, 4.512, 7.467], [2.156, 3.92, 14.284], [8.543, 9.128, 21.984], [8.782, 5.645, 19.862], [4.662, 9.121, 23.47], [9.21, 9.15, 19.672], [10.011, 0.558, 19.323], [9.355, 1.24, 17.57], [8.857, 3.845, 17.975], [2.211, 5.655, 18.212], [6.09, 5.512, 19.642], [4.991, 7.227, 19.352], [0.708, 0.366, 23.081], [2.673, 9.15, 17.867], [7.428, 0.379, 21.7], [8.948, 7.073, 17.736], [8.118, 9.562, 13.844], [5.959, 0.374, 23.094], [7.58, 5.466, 18.132], [3.3, 5.612, 21.99], [3.556, 9.094, 19.725], [1.853, 9.114, 23.508], [6.074, 2.174, 19.441], [4.662, 5.616, 23.471], [3.498, 5.645, 19.805], [1.854, 5.611, 23.508], [1.337, 2.384, 16.245], [7.107, 5.628, 23.522], [1.857, 2.113, 23.507], [1.225, 7.704, 18.18], [4.712, 3.872, 21.506], [0.71, 7.365, 23.085], [4.708, 0.369, 21.509], [0.709, 3.864, 23.084], [2.326, 2.159, 18.237], [5.852, 9.228, 16.462], [4.665, 2.124, 23.463], [7.07, 0.232, 18.438], [7.544, 2.132, 17.873], [10.082, 7.298, 19.367], [0.788, 5.686, 19.652], [5.256, 0.272, 19.465], [3.628, 3.902, 17.773], [10.197, 3.825, 19.456], [9.955, 0.378, 21.497], [3.541, 2.229, 19.876], [9.959, 7.373, 21.501], [4.712, 7.364, 21.512], [9.912, 9.128, 23.455], [5.959, 3.874, 23.096], [8.545, 5.628, 21.99], [3.71, 7.241, 17.65], [7.43, 7.376, 21.704], [7.108, 2.125, 23.516], [7.105, 9.125, 23.513], [6.32, 7.042, 17.674], [4.921, 3.832, 19.335], [6.601, 1.619, 16.097], [2.181, 0.364, 21.693], [9.914, 5.622, 23.463], [8.777, 2.115, 19.892], [8.543, 2.128, 21.985], [3.298, 9.115, 21.991], [3.966, 0.548, 17.912], [7.353, 8.9, 17.639], [1.232, 0.115, 18.032], [9.957, 3.876, 21.5], [2.186, 7.363, 21.7], [7.43, 3.881, 21.705], [2.182, 3.864, 21.694], [0.85, 2.03, 19.676], [9.916, 2.124, 23.457], [5.961, 7.371, 23.098], [3.298, 2.116, 21.986], [10.498, -0.008, 14.609], [8.846, 9.387, 16.363], [9.773, 6.42, 15.958], [4.324, 0.504, 12.28], [6.902, 0.702, 14.232], [4.806, 0.466, 16.058], [1.166, 7.961, 13.382], [8.282, 5.87, 13.559], [1.273, 3.875, 18.246], [4.236, 6.262, 13.145], [5.098, 7.38, 16.066], [10.196, 7.866, 14.698], [6.287, 3.914, 17.608], [8.885, -0.09, 12.287], [1.291, 0.457, 13.029], [3.039, 9.649, 15.926], [0.223, 0.773, 16.328], [4.393, 3.907, 13.116], [8.027, 5.418, 15.994], [4.861, 10.155, 14.1], [6.126, 8.858, 19.531], [5.557, 3.331, 15.9], [10.546, 3.076, 10.544], [2.468, 9.438, 13.31]]}, "run_times": ["melt and quench of 2 cells with the learned potential PET-MAD, 64 runs (168 atoms): 2,048 to 5,435 s each on 4 vCPUs (AMD EPYC, Intel Xeon).", "r²SCAN relaxation, 128 runs (168 atoms): 111 to 1,016 s each on 16 vCPUs (AMD EPYC, Intel Xeon).", "HSE06 single point, 4 runs (168 atoms): 385 to 671 s each on 16 vCPUs (AMD EPYC, Intel Xeon)."]}